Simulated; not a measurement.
{"formula": "Zr3Co8Zn", "space_group": "R3m", "property": "orbital make-up of the electronic states", "method": {"name": "r²SCAN, with Löwdin's projections of the states", "program": "our DFT code", "known_error": "In our tests on 61 crystals, our DFT code and VASP agreed within 0.05 eV on a centre and 1 point on a share nine times in ten, but another choice of orbitals often changes a share by 10 to 60% of itself, and typically moves a centre by 0.1 eV, or by 0.3 for an early metal's d and 0.7 for a metal's p."}, "notes": ["Our DFT code projects the states on free atoms' orbitals, made orthogonal by Löwdin's method, and our own script averages over energy, so counts and shares are approximate.", "A shell's centre is the mean energy of the middle 80% of its filled states, over all its element's atoms, and its marks are the means around their 10% and 90% points. Its count includes its share of the bonds, so a formally empty shell has one too.", "In our tests against measurement (in arXiv:1505.05245 and arXiv:2007.11150), r²SCAN put the d states of Zn and Cd 1.6 to 3.2 eV too high.", "Energies are from the Fermi level, and states are counted down to −12 eV, or −17 for Zr 4d and Zn 3d. A shell may have gaps between its marks, so its centre is a mean and needn't be a level. Weight in a distant band can pull a mark far out, and the centre too.", "Densities of states are of both spins, and are converged to about 5%, except beside narrow peaks and in dips. Those at the Fermi level are averaged over about 0.1 eV, so beside a steep edge they take in its tail.", "The rest of the states lies in shells that aren't named, such as most elements' outer s, or in no orbital, as between the atoms. Most metals' empty p shells aren't projected on, so their neighbours' counts and shares take in part of that weight.", "The remaining notes are on the crystal's structure and ground state.", "r²SCAN puts the magnetic metals Cr, Fe and Co too low in energy beside many of their compounds, so one that has been made can seem unstable, most of all where that element is among its competing phases.", "r²SCAN can give a metal moments that are too large, or that the real one lacks, and can choose the wrong order."], "values": {"filled_shells": {"Zr 4d": {"electrons_per_atom": 3.3, "centre_eV": -2.68, "lower_mark_eV": -5.0, "upper_mark_eV": -0.6}, "Co 3d": {"electrons_per_atom": 7.8, "centre_eV": -2.52, "lower_mark_eV": -4.2, "upper_mark_eV": -0.8}, "Zn 3d": {"electrons_per_atom": 9.9, "centre_eV": -7.42, "lower_mark_eV": -7.5, "upper_mark_eV": -7.2}}, "states_at_the_fermi_level_per_eV_per_atom": 1.02, "mean_states_per_eV_per_atom_in_ranges_from_the_fermi_level": {"−1.5 to 0 eV": 0.92, "−0.3 to 0 eV": 1.02, "0 to 0.3 eV": 0.72, "0 to 1.5 eV": 1.01}, "shares_at_the_fermi_level_percent": {"Co 3d": 73, "Zr 4d": 15, "the rest": 12}, "states_at_the_fermi_level_per_eV_per_atom_of_its_element": {"Zr 4d": 0.6, "Co 3d": 1.12, "Zn 3d": 0.011}}, "structure": {"cell": {"a": 4.848, "c": 23.811}, "sites": [["Zr", "3a", 0, 0, 0], ["Zr", "3a", 0, 0, 0.1283], ["Zr", "3a", 0, 0, 0.5125], ["Co", "3a", 0, 0, 0.3176], ["Co", "3a", 0, 0, 0.8174], ["Co", "9b", 0.1664, 0.8336, 0.4002], ["Co", "9b", 0.1657, 0.8343, 0.9011], ["Zn", "3a", 0, 0, 0.6336]], "relaxed_in": "r²SCAN", "starting_structure": "a calculated one from the Open Quantum Materials Database"}, "ground_state": {"method": "r²SCAN", "program": "our DFT code", "energy_above_hull_meV_per_atom": 29, "magnetic_order": "ferromagnetic"}, "notes_on_the_results": {"notes": ["Within 1.5 eV of the Fermi level the density of states, per eV and atom and averaged over about 0.1 eV, is highest (1.50) at +0.95 eV. It stays above half of that from +0.43 to +1.33 eV. Within 1.5 eV of the Fermi level it is lowest (0.46) at +0.30 eV."]}, "run_times": {"this_property": ["Our DFT code, r²SCAN single point with density of states (12 atoms, 9×9×9 k-mesh, 16×16×16 k-mesh for the density of states, spin-polarised): 3.5 min on 16 vCPUs (AMD EPYC)."]}}